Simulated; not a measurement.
{"formula": "KCuCl3", "space_group": "P2_1/c", "property": "lattice thermal conductivity", "of": {"temperature_K": 300}, "method": {"name": "the phonons' Boltzmann equation with three-phonon, four-phonon and isotope scattering but none by spins, and wave-like tunnelling between branches, on forces from r²SCAN", "program": "The DFT code, phono3py 4.13 and FourPhonon 1.3, with our own scripts for the force constants", "known_error": "In our tests near 300 K, some in PBEsol, crystals that were too anharmonic for this method or had imaginary modes came out at 0.3 to 4 times the measured value."}, "notes": ["The forces are those of the antiferromagnetic state that was calculated, at 0 K. Heat that the spins carry is left out, and so is their scattering of phonons. That scattering would lower the lattice's part, above all where the spins are disordered. In our test at 300 K, MnF₂, MnO and MnTe, and NiO and Fe₂O₃ with a U, came out at 0.7 to 1.4 times their measured conductivities, but Cr₂O₃ at 3.4 times.", "An element's sites are numbered in the order in which the structure lists them.", "Wavevectors q are in the reciprocal axes of the conventional cell.", "The remaining notes are on the crystal's structure and ground state.", "r²SCAN can choose the wrong magnetic order, or give one to a crystal that really has none."], "caution": "Some of these results are doubtful; see the notes after them.", "values": {"conductivity_W_per_m_K": null}, "structure": {"cell": {"a": 4.058, "b": 13.79, "c": 8.744, "beta": 97.35}, "sites": [["K", "4e", 0.2186, 0.1698, 0.4426], ["Cu", "4e", 0.2421, 0.5496, 0.6575], ["Cl", "4e", 0.1776, 0.0983, 0.0336], ["Cl", "4e", 0.2739, 0.6989, 0.7629], ["Cl", "4e", 0.3227, 0.5085, 0.1784]], "relaxed_in": "r²SCAN", "starting_structure": "a measured one from the Crystallography Open Database"}, "ground_state": {"method": "r²SCAN", "program": "dft", "energy_above_hull_meV_per_atom": 0, "magnetic_order": "antiferromagnetic"}, "notes_on_the_results": {"notes": ["The conductivity isn't settled, since at 300 K the calculated widths of its phonons are on average 8.7% of their frequencies, and we trust this perturbation theory only up to 8%. Without four-phonon scattering, whose calculated rates are unsure once they are so high, the mean width would be 5.2%. The fitted force constants give no imaginary phonon.", "The solution itself came to 0.50 W/(m K), as a mean over directions. That and the figures below may be far off, and count as no values. In our tests, crystals that were too anharmonic mostly came out at 0.4 to 0.9 times their measured conductivities, but CuI at 4 times. The force constants were fitted to the forces in 70 randomly displaced supercells, with Born charges found by perturbation theory with PBEsol+U, on the crystal as relaxed in that, with a U of 7 eV on Cu.", "By direction, the solution came to 0.49 W/(m K) along a, 0.43 along b and 0.52 along c, and its principal values are 0.33, 0.43 and 0.73. The lowest lies 39° from a.", "The heat capacity is 1.62 MJ/(m³ K). In displacements as large as classical thermal motion's, the cubic forces are 25% of the harmonic ones. The strongest bonds set that figure, which says little of a loosely held atom. Over all the modes, most of which carry little heat, the phonons' widths are on average 8.7% of their frequencies, and would be 5.2% without four-phonon scattering. Four-phonon collisions make 26% of the scattering of those that carry the heat.", "Half of the heat is carried by phonons below 33 cm⁻¹, and nine tenths below 136, in a spectrum that reaches 311 and whose widest gap runs from 205 to 260. Half is carried by free paths of over 3.6 nm, in modes that hold 0.94% of the heat capacity. Half is carried by phonons that are faster than 1.6 km/s, and half by those that live longer than 2.0 ps. These medians follow whichever modes still carry the heat, so more scattering can raise them. Those figures are of the mean over directions. In the worst one, half of the heat is carried by modes that hold 1.2% of the heat capacity, and the carriers' velocities have a median component that way of 0.89 km/s, and their lifetimes a median of 1.3 ps. In the best, those are 1.3%, 1.2 km/s and 1.3 ps.", "By frequency, in steps of 20 cm⁻¹ from zero, the shares of the heat are 24, 36, 10, 7, 3, 6, 6 and 4%, with 4% above 160. By branch, counted from the lowest at each wavevector, the first 6 carry 20, 23, 9, 9, 4 and 2%, and the other 54 together 33%.", "These are the 8 modes with the largest shares of the heat on this mesh of 273 wavevectors, each with its number of equivalent wavevectors, its frequency, speed and lifetime, and their joint share: branch 1 at q = (1/13, 0, −1/7), ×2, 12 cm⁻¹, 1.9 km/s, 26 ps, 3.5%; branch 2 at q = (0, 0, 1/7), ×2, 11 cm⁻¹, 2.1 km/s, 23 ps, 3.3%; branch 2 at q = (0, 1/3, 0), ×2, 18 cm⁻¹, 2.2 km/s, 11 ps, 3.0%; branch 4 at q = (0, 1/3, 0), ×2, 29 cm⁻¹, 3.3 km/s, 4.7 ps, 3.0%; branch 2 at q = (1/13, 1/3, −1/7), ×4, 22 cm⁻¹, 2.2 km/s, 8.0 ps, 2.8%; branch 3 at q = (0, 0, 1/7), ×2, 17 cm⁻¹, 3.1 km/s, 8.1 ps, 2.5%; branch 3 at q = (1/13, 0, 0), ×2, 20 cm⁻¹, 3.4 km/s, 5.4 ps, 2.4%; branch 2 at q = (1/13, 1/3, 0), ×4, 21 cm⁻¹, 2.0 km/s, 6.3 ps, 2.2%. The modes nearest Γ also stand for the longer waves that the mesh misses, so their shares, and those of the lowest frequencies, depend on the mesh. The four-phonon rates are sampled at random, so the lifetime and share of a mode that is scattered mostly that way can be far off.", "It would be 23% higher without four-phonon scattering, the same with one isotope of each element, and the same by relaxation times, which treat every collision as resisting the flow. Tunnelling between modes gives 47% of it, or 0.23 W/(m K), which is left out of the shares of the heat above. Our own correction for the longest sound waves, which phono3py's mesh samples poorly, gives 8% of the conductivity. In grains of 100 nm, whose walls scatter every phonon, it is 0.47 W/(m K), or 94% as much. That includes 0.23 W/(m K) of tunnelling, which was calculated again with the walls' scattering added to the modes' widths. Of the heat in those grains, tunnelling aside, half is carried below 35 cm⁻¹ and nine tenths below 139, and the lowest three branches carry 48%. With tunnelling, the conductivity within such a grain is 0.47 W/(m K) along a, 0.40 along b and 0.50 along c. Tunnelling isn't calculated again for the mean values without four-phonon scattering and with one isotope of each element, but is held at 0.23 W/(m K).", "By the fitted force constants, the lowest optical mode at Γ is 30 cm⁻¹, with 52% of its kinetic energy on Cl (22% on Cl1 and 19% on Cl3), 38% on Cu and 11% on K; and the lowest mode of the waves that double the cell, at q = (0, 1/2, 0), is 19 cm⁻¹, with 51% of its kinetic energy on Cl (18% on Cl1 and 17% on Cl3), 32% on Cu and 17% on K. Under 40 cm⁻¹ the fit can be off by tens of cm⁻¹, and can hide a weak instability. A mode can be low because its atoms are heavy, so these shares needn't show which atom is held most loosely.", "At 300 K its phonons are strongly damped. Heat then also shifts their frequencies, which is left out, and can change the value by a third or more.", "A separate calculation of its harmonic spectrum, by frozen waves, found no imaginary mode at its own wavevectors.", "The remaining notes are on the crystal's structure and ground state.", "Only estimates put some other structures of this formula higher, so one may still be lower. They rest partly on stored DFT results in the DFT code's r²SCAN+rVV10, shifted by a fit to the scale of the DFT code's r²SCAN, and partly on structures that a learned potential relaxed, and DFT didn't.", "Without a U, the gap in r²SCAN of a compound with moments on an open d shell can be several times too narrow."]}, "run_times": {"this_property": ["Drawing of randomly displaced supercells: 1 s on 4 vCPUs (AMD EPYC).", "r²SCAN single point, 74 runs (spin-polarised): from 22 s (100 atoms, 2 k-points) to 2.5 min (100 atoms, 12 k-points) on 16 vCPUs (AMD EPYC), summing to 55 min.", "PBEsol+U single point, 4 runs (20 atoms, spin-polarised): from 16 s (12 k-points, light settings) to 32 s (20 k-points) on 4 vCPUs (AMD EPYC), summing to 88 s.", "PBEsol+U single point (20 atoms, 108 k-points, spin-polarised): 28 s on 16 vCPUs (AMD EPYC).", "PBEsol+U search for the lowest filling of the orbitals, 2 runs (20 atoms, spin-polarised, light settings): 20 s (8 k-points) and 26 s (6 k-points) on 4 vCPUs (AMD EPYC).", "PBEsol+U relaxation (20 atoms, 20 k-points, spin-polarised, 6 steps): 25 s on 16 vCPUs (AMD EPYC).", "PBEsol+U single point with band energies, 3 runs (20 atoms, 108 k-points, spin-polarised): from 36 s (bands at 30 k-points) to 58 s (bands at 65 k-points) on 16 vCPUs (AMD EPYC), summing to 2.4 min.", "PBEsol+U DFPT permittivity and Born charges with their ground state (20 atoms, 56 k-points, further k-points of its own for the field's response, spin-polarised): 2.4 min on 16 vCPUs (AMD EPYC).", "phono3py and FourPhonon, phonon Boltzmann transport with three-phonon scattering and randomly sampled four-phonon processes, after a fit of force constants to given forces (20 atoms, 273 three-phonon q-points): 6.6 min on 16 vCPUs (AMD EPYC).", "Together these used 18 vCPU-hours."]}}